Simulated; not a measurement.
{"formula": "Pr6Fe13Pb", "space_group": "I4/mcm", "property": "Bader charges", "method": {"name": "r²SCAN, with Bader's analysis of the density", "program": "our DFT code", "known_error": "In our tests on ten compounds of lanthanides with 4f in the core, our DFT code's charge on the lanthanide was 0.03 to 0.08 e higher than VASP's, and no other element's differed by more."}, "notes": ["Sites are numbered by element in the order of the structure's list, and are given only where an element's atoms differ by 0.05 e or more.", "A Bader charge is not an oxidation state: in a salt it's usually smaller, and in an alloy it also counts how the atoms share the space.", "Our own script averages the atoms' charges, and gives any maximum of the density on a bond between two like atoms of a non-metal or metalloid to those atoms.", "Electrons between the atoms, as in an electride, count as an atom's unless the density has a maximum there.", "The values leave out spin–orbit coupling.", "The remaining notes are on the crystal's structure and ground state.", "Pr is calculated as trivalent, with its 4f electrons held in the core, so their moment and levels are left out. Its PAW file is pslibrary's, regenerated with an added f projector that was set by agreement with VASP.", "r²SCAN puts the magnetic metals Cr, Fe and Co too low in energy beside many of their compounds, so one that has been made can seem unstable, most of all where that element is among its competing phases.", "r²SCAN can give a metal moments that are too large, or that the real one lacks, and can choose the wrong order."], "values": {"mean_charges_e": {"Pr": 1.06, "Fe": -0.33, "Pb": -2.03}, "charges_of_unlike_sites_e": {"Pr1": 1.26, "Pr2": 0.96, "Fe1": -0.17, "Fe2": -0.17, "Fe3": -0.56, "Fe4": -0.32}, "mean_basin_volumes_Å3": {"Pr": 25.9, "Fe": 15.3, "Pb": 43.6}}, "structure": {"cell": {"a": 8.154, "c": 23.987}, "sites": [["Pr", "8f", 0, 0, 0.1048], ["Pr", "16l", 0.1627, 0.6627, 0.1857], ["Fe", "4d", 0, 0.5, 0], ["Fe", "16k", 0.067, 0.2092, 0], ["Fe", "16l", 0.1115, 0.6115, 0.4091], ["Fe", "16l", 0.1784, 0.6784, 0.0568], ["Pb", "4a", 0, 0, 0.25]], "relaxed_in": "r²SCAN", "starting_structure": "a measured one from the Crystallography Open Database"}, "ground_state": {"method": "r²SCAN", "program": "our DFT code", "energy_above_hull_meV_per_atom": 26, "magnetic_order_without_4f_moments": "antiferromagnetic"}, "run_times": {"this_property": ["Our DFT code, r²SCAN single point with Bader charges (80 atoms, 64 k-points, spin-polarised): 24 min on 16 vCPUs (Intel Xeon)."]}}